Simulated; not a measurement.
{"formula": "Ba4(HF2)(PF6)3F4", "space_group": "P-1", "property": "band gap under pressure", "method": {"name": "r²SCAN, from cells of slightly less and more volume with the shape and atoms relaxed, at 0 K", "program": "dft", "known_error": "In our tests of r²SCAN on nine mostly stiff crystals without moments, the gap's dE/d ln V was on average 1.0 eV from the measured one and its dE/dP 7 meV per GPa, though a soft crystal's error per GPa can be many times that."}, "notes": ["The remaining notes are on the crystal's structure and ground state.", "The gap of a halide in r²SCAN is typically 25 to 35% too narrow, by our tests."], "caution": "Some of these results are doubtful; see the notes after them.", "values": {"gap_slope_with_pressure_meV_per_GPa": 19.0, "gap_slope_with_log_volume_eV": -0.57, "least_direct_gap_slope_with_log_volume_eV": -0.57, "hydrostatic_bulk_modulus_GPa": 30.3}, "structure": {"cell": {"a": 4.713, "b": 9.039, "c": 11.57, "alpha": 67.67, "beta": 85.57, "gamma": 78.45}, "sites": [["Ba", "2i", 0.25, 0.1978, 0.2048], ["Ba", "2i", 0.4036, 0.4376, 0.7473], ["P", "1a", 0, 0, 0], ["P", "2i", 0.1606, 0.2193, 0.561], ["H", "1e", 0.5, 0.5, 0], ["F", "2i", 0.0176, 0.7202, 0.3336], ["F", "2i", 0.0414, 0.0515, 0.6186], ["F", "2i", 0.1116, 0.6973, 0.5313], ["F", "2i", 0.1211, 0.1685, 0.9561], ["F", "2i", 0.1368, 0.4776, 0.2216], ["F", "2i", 0.1985, 0.949, 0.8962], ["F", "2i", 0.261, 0.9124, 0.1007], ["F", "2i", 0.2887, 0.7145, 0.7677], ["F", "2i", 0.2865, 0.388, 0.5072], ["F", "2i", 0.343, 0.1616, 0.4578], ["F", "2i", 0.4093, 0.3999, 0.9863], ["F", "2i", 0.4352, 0.1379, 0.6569]], "relaxed_in": "r²SCAN", "starting_structure": "a calculated one from the Materials Project"}, "ground_state": {"method": "r²SCAN", "program": "dft", "energy_above_hull_meV_per_atom": 8, "band_gap_eV": 7.26, "magnetic_order": "none"}, "notes_on_the_results": {"notes": ["With 2% less and more volume (steps of 0.02 in ln V), and the shape and atoms relaxed, the pressure changes by +0.65 and −0.56 GPa, which is a bulk modulus of 30.3 GPa. Each 1% of volume changes a by 0.27%, b by 0.37% and c by 0.32%, and the angles too.", "The r²SCAN gap changes by +12 meV when squeezed and by −11 meV when stretched, so dE/d ln V is −0.57 eV and dE/dP is 19.0 meV per GPa.", "The gap stays direct, so the least direct gap has nearly the same slope.", "A slope of under 1 eV in the volume is within the method's error, so even its sign is unsure."]}, "run_times": {"this_property": ["r²SCAN relaxation in a fixed cell, 9 runs (32 atoms, 96 k-points): from 44 s (4 steps) to 87 s (7 steps) on 16 vCPUs (AMD EPYC), summing to 10 min.", "r²SCAN single point with band energies, 3 runs (32 atoms, 30 k-points, bands at 42 k-points): 15 to 20 s each on 16 vCPUs (AMD EPYC), summing to 54 s.", "Together these used 3.0 vCPU-hours."]}}